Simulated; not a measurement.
{"formula": "YMg3Ga2", "space_group": "Immm", "property": "electric field gradients and quadrupole couplings", "method": {"name": "r²SCAN", "program": "dft", "known_error": "In our tests on 74 crystals, 83 quadrupole couplings of various elements lay typically 10% from the measured ones, and within 25% four times in five, though small ones can be far off."}, "notes": ["The gradients are for atoms at rest. Vzz is the tensor's principal value of largest size. A coupling is the size of eQVzz/h, for the isotope's tabulated quadrupole moment Q (Stone, IAEA, INDC(NDS)-0833, 2021). A site's number counts its element's sites in the structure's order."], "caution": "Some of these results are doubtful; see the notes after them.", "values": {"sites": {"Y": {"Vzz_1e21_V_per_m2": 6.39, "asymmetry": 0.21}, "Mg1": {"Vzz_1e21_V_per_m2": -0.81, "asymmetry": 0.61, "isotope": "25Mg", "quadrupole_coupling_size_MHz": 3.9, "highest_NQR_line_MHz": 1.1}, "Mg2": {"Vzz_1e21_V_per_m2": -1.5, "asymmetry": 0.98, "isotope": "25Mg", "quadrupole_coupling_size_MHz": 7.22, "highest_NQR_line_MHz": 1.92}, "Ga1": {"Vzz_1e21_V_per_m2": 3.12, "asymmetry": 0.59, "Vzz_axis": "along b (towards a neighbouring Ga)", "isotope": "69Ga", "quadrupole_coupling_size_MHz": 12.9, "highest_NQR_line_MHz": 6.81}, "Ga2": {"Vzz_1e21_V_per_m2": -5.61, "asymmetry": 0.71, "Vzz_axis": "along a", "isotope": "69Ga", "quadrupole_coupling_size_MHz": 23.2, "highest_NQR_line_MHz": 12.5}}}, "structure": {"cell": {"a": 4.421, "b": 8.455, "c": 13.958}, "sites": [["Y", "4i", 0, 0, 0.1277], ["Mg", "4g", 0, 0.3313, 0], ["Mg", "8l", 0, 0.1968, 0.3309], ["Ga", "4h", 0, 0.3538, 0.5], ["Ga", "4j", 0.5, 0, 0.2941]], "relaxed_in": "r²SCAN", "starting_structure": "a calculated one from the Alexandria database"}, "ground_state": {"method": "r²SCAN", "program": "dft", "energy_above_hull_meV_per_atom": 41, "magnetic_order": "none"}, "notes_on_the_results": {"notes": ["By Löwdin's projections, Ga1's p orbital along the axis of Vzz holds 0.99 electrons, and the two across it 1.15 each on average; Ga2's p orbital along the axis of Vzz holds 1.23 electrons, and the two across it 1.15 each on average. These counts move charge from anions to cations, so they compare only between sites with like neighbours, and to about 0.03 electron. In our tests an imbalance of under 0.2 electron followed the gradient poorly.", "At Y, Mg1 and Mg2, a coarser mesh of k-points may change the gradient by up to a quarter, or by 0.04 × 10²¹ V/m² where it is small.", "Where the asymmetry is near 1, Vzz's sign and axis say little."]}, "run_times": {"this_property": ["r²SCAN single point with electric field gradients, 2 runs (12 atoms): 10 s (432 k-points) and 17 s (768 k-points) on 16 vCPUs (AMD EPYC).", "r²SCAN single point (12 atoms, 432 k-points): 19 s on 16 vCPUs (AMD EPYC).", "Together these used 12 vCPU-minutes."]}}